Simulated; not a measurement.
{"formula": "Zr2InN", "space_group": "P6_3/mmc", "property": "barrier to an atom's migration", "of": {"atom": "N", "mechanism": "interstitial", "path": "the easiest"}, "method": {"name": "r²SCAN in a supercell, on paths from nudged elastic bands in the learned potential PET-MAD", "program": "The DFT code, with UPET 0.3.1 and ASE 3.30 for the paths"}, "notes": ["The barrier is the least energy, above the lowest form of one isolated interstitial, at which the hops that were found join into an endless path. The energy to make the interstitial, its binding to other defects, and zero-point motion are left out.", "The supercell has 72 atoms and repeats every 9.9 Å, with the crystal's lattice held. The interstitial is neutral, since the crystal is a metal.", "The potential's own values, the hops' lengths and the size corrections come from structures that the learned potential PET-MAD relaxed and DFT didn't. The potential was trained on r²SCAN.", "Each energy has its own size correction, for the strain between the defect and its periodic copies, which the potential finds in a cell of 288 atoms.", "Fixed settings of the search for hops, unless a run says otherwise: BFGS relaxes the defect's forms to 0.015 eV/Å or for 150 steps, whichever comes first. A band starts with 5 to 9 images between its ends, and has springs of 1 eV/Å² and the improved tangent. FIRE moves it to 0.3 eV/Å or for 25 steps, and then, with its top image climbing and looser limits for the others, to 0.04 eV/Å or for 80 steps. A band that passes a resting place is split there. A top image that hasn't settled is then moved on its own, by BFGS. A hop is given up if its ends relax to other places, if over 0.12 eV/Å is left on its top image, or if an atom jumps over 2.2 Å between images. In a larger cell BFGS relaxes each form and saddle to 0.01 eV/Å or for 110 steps, with a saddle kept from moving along its band. Any band still running 120 minutes into the search is stopped, and so is any relaxation at 180 minutes.", "Fixed settings of DFT's correction of a hop: it takes up to 10 quasi-Newton steps, which start from the potential's force constants and move no atom over 0.2 Å. They end once the next is predicted to change the energy by under 0.02 eV, or 0.06 after the last that is allowed, and that change is added. A saddle whose first forces reach 0.15 eV/Å (rms) is also tested by a step off it, if any step is left."], "caution": "Some of these results are doubtful; see the notes after them.", "values": {"barrier_eV": 1.21, "path_crosses_the_crystal": "in the ab plane", "hops_calculated_in_DFT": [{"between": "form A and form B", "length_Å": 1.92, "saddle_above_the_lowest_form_eV": 1.21}], "neighbours_of_the_moving_atom": {"at_the_limiting_saddle": "2 Zr at 2.03 Å and 1 In at 2.09 Å", "nearest_other_atom_there": "N at 2.67 Å", "nearest_Zr_there_had_they_not_moved": "1.98 Å"}, "size_correction_in_the_barrier_eV": -0.03, "by_the_learned_potential_alone": {"barrier_eV": 1.03, "energies_along_the_limiting_hop_without_size_correction_eV": [0.01, 0.26, 0.83, 1.06, 0.93, 0.65, 0.46], "limiting_hop_bows_by_Å": 0.0}}, "structure": {"cell": {"a": 3.29, "c": 14.915}, "sites": [["Zr", "4f", "1/3", "2/3", 0.5839], ["In", "2c", "1/3", "2/3", 0.25], ["N", "2a", 0, 0, 0]], "relaxed_in": "r²SCAN", "starting_structure": "a calculated one from the Materials Project"}, "ground_state": {"method": "r²SCAN", "program": "dft", "energy_above_hull_meV_per_atom": 0, "magnetic_order": "none"}, "notes_on_the_results": {"notes": ["As the potential relaxes it, without DFT, the interstitial can rest in several forms. Form A is at (0.33, 0.67, 0.14), with 1 In at 2.02 Å and 3 Zr at 2.07 Å. Form B, which is 0.41 eV higher, is at (0.00, 0.00, 0.16), with 3 Zr at 2.18 Å and 3 In at 2.40 Å. Form C, which is 0.65 eV higher, is at (0.67, 0.33, 0.25), with 2 Zr at 2.14 Å and 3 In at 2.23 Å.", "On the potential's interstitial and saddle, r²SCAN found forces of 0.11 eV/Å (rms). Relaxing them in r²SCAN moved atoms by up to 0.12 Å. That took 1 step for the interstitial and 1 step for the saddle.", "Joining hops into one network in all three directions takes 2.63 eV, by a calculation that rests partly on structures which only the potential PET-OMat relaxed.", "In the supercell the potential has 1.06 eV for the saddle that limits its own easiest path, and on the same structures, with no atom moved, a second potential, PET-OMat, has 0.97 eV.", "The search follows a limited number of forms and hops, and can miss a lower path. Of 19 candidate hops, 16 were followed to a saddle, and 11 of those proved to be several hops in a row."]}, "run_times": {"this_property": ["The learned potential PET-MAD, relaxations and nudged elastic bands for an interstitial's hops (73 atoms, at least 16 paths, minima and saddles relaxed again with 289 atoms): 53 min on 16 vCPUs (AMD EPYC).", "The learned potential PET-MAD, finite-difference Hessian to precondition DFT's steps, 2 runs (73 atoms): 65 to 69 s each on 4 vCPUs (AMD EPYC).", "r²SCAN single point, 4 runs (73 atoms, 75 k-points): 47 s to 2.4 min each on 16 vCPUs, summing to 6.3 min.", "Together these used 16 vCPU-hours."]}}